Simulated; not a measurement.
{"formula": "KO3", "space_group": "I4/mcm", "property": "electronic permittivity and Born charges", "method": {"name": "HSE06 perturbation theory, with the ions held, on the structure from r²SCAN, in its magnetic order", "program": "dft", "known_error": "In our tests of HSE06 on 15 magnetic insulators, beside four in which it gave no value or didn't finish, the electronic permittivity was typically 6% from the measured one, and no crystal's mean error was much over 10%, except in two compounds of Eu, whose values were 20 and 51% too high."}, "notes": ["The indices and the reflectance, at normal incidence, hold well below the gap and above the vibrations, and the polarisability is by Clausius and Mossotti's relation. A single permittivity is a mean over directions, and the single index and the reflectance follow from the mean electronic permittivity. The principal indices are listed lowest first, and the birefringence is their spread.", "Tensors have x along a and y in the plane of a and b, and a Born tensor is that of the atom at its site's listed position, with a row for each direction of the field. An element's sites are numbered in the structure's order.", "The structure's stability wasn't tested in HSE06.", "The remaining notes are on the crystal's structure and ground state.", "Where the moments lie on non-metals, the gap in r²SCAN can be far narrower than a hybrid functional's.", "r²SCAN can choose the wrong magnetic order, or give one to a crystal that really has none."], "structure": {"cell": {"a": 8.614, "c": 7.066}, "sites": [["K", "4a", 0, 0, 0.25], ["K", "4b", 0, 0.5, 0.25], ["O", "8h", 0.22, 0.72, 0], ["O", "16k", 0.0665, 0.7507, 0]], "relaxed_in": "r²SCAN", "starting_structure": "a measured one from the Crystallography Open Database"}, "values": {"electronic_permittivity": 2.24, "refractive_index": 1.5, "principal_refractive_indices": [1.361, 1.559, 1.559], "birefringence": 0.198, "reflectance_below_the_gap": 0.039, "electronic_polarisability_Å3_per_formula_unit": 4.57, "electronic_permittivity_tensor": [[2.43, 0, 0], [0, 2.43, 0], [0, 0, 1.85]], "born_charges_e": [{"site": "K1", "mean": 1.33, "tensor": [[1.4, 0, 0], [0, 1.4, 0], [0, 0, 1.19]]}, {"site": "K2", "mean": 0.99, "tensor": [[0.9, 0, 0], [0, 0.9, 0], [0, 0, 1.19]]}, {"site": "O1", "mean": 0.68, "tensor": [[1.02, -1.06, 0], [-1.06, 1.02, 0], [0, 0, 0.02]]}, {"site": "O2", "mean": -0.92, "tensor": [[-1.27, 0.06, 0], [0.96, -0.9, 0], [0, 0, -0.6]]}]}, "ground_state": {"method": "r²SCAN", "program": "dft", "energy_above_hull_meV_per_atom": 45, "magnetic_order": "antiferromagnetic"}, "run_times": {"this_property": ["HSE06 single point (16 atoms, 3×3×3 k-mesh, spin-polarised): 15 s on 16 vCPUs (AMD EPYC).", "HSE06 DFPT permittivity and Born charges with their ground state (16 atoms, 3×3×3 k-mesh, further k-points of its own for the field's response, spin-polarised): 1.9 min on 32 vCPUs (AMD EPYC).", "Together these used 63 vCPU-minutes."]}}